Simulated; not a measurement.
{"formula": "Y2W4Al3C3", "space_group": "C2/c", "property": "plasma frequency and Fermi velocity", "method": {"name": "r²SCAN", "program": "The DFT code and BoltzTraP2 26.3.1", "known_error": "In our tests on 28 metals, its plasma frequencies missed the measured ones by 13% in the median and were mostly too high, most of all in the magnets Fe and FeSn, at 1.7 and 2.6 times the measured."}, "notes": ["BoltzTraP2 interpolated the bands from 3634 irreducible k-points. The sums over the Fermi surface are at 300 K, without spin–orbit coupling. The plasma frequency is Drude's, unscreened. All electrons are taken to have one mean free path λ, which isn't calculated. Correlations that make electrons heavier are left out."], "values": {"plasma_frequency_eV": 2.15, "rms_fermi_velocity_1e5_m_per_s": 2.29, "resistivity_times_mean_free_path_1e-16_ohm_m2": 26.2, "lowest_plasma_frequency_eV": 1.95, "highest_plasma_frequency_eV": 2.41, "resistivity_times_mean_free_path_along_best_axis_1e-16_ohm_m2": 21.5, "resistivity_times_mean_free_path_along_worst_axis_1e-16_ohm_m2": 31.8}, "structure": {"cell": {"a": 9.517, "b": 5.499, "c": 14.118, "beta": 103.59}, "sites": [["Y", "8f", 0.0386, 0.0805, 0.8808], ["W", "8f", 0.1097, 0.4016, 0.0768], ["W", "8f", 0.2305, 0.4244, 0.423], ["Al", "4e", 0, 0.4195, 0.25], ["Al", "8f", 0.2478, 0.1597, 0.2519], ["C", "4c", 0.25, 0.25, 0], ["C", "8f", 0.0872, 0.2606, 0.4999]], "relaxed_in": "r²SCAN", "starting_structure": "a calculated one from the Open Quantum Materials Database"}, "ground_state": {"method": "r²SCAN", "program": "dft", "energy_above_hull_meV_per_atom": 0, "magnetic_order": "none"}, "notes_on_the_results": {"notes": ["The plasma frequency is 2.41 eV at 4° from the normal to the ab plane, 2.06 along b and 1.95 at 4° from a, with a root mean square of 2.15. On their own k-mesh, these sums have 0.50 states per eV and atom at the Fermi level.", "The resistivity times λ is 21.5 × 10⁻¹⁶ Ω m² normal to the ab plane, 27.4 along b and 31.8 along a, with a harmonic mean of 26.2."]}, "run_times": {"this_property": ["r²SCAN single point with band energies, 13 runs (24 atoms, 144 k-points): from 20 s (bands at 64 k-points) to 83 s (bands at 320 k-points) on 16 vCPUs, summing to 12 min.", "BoltzTraP2, band interpolation and Boltzmann transport, 4 runs (24 atoms, 10 bands): from 2 s (64 irreducible k-points) to 6 s (1,214 irreducible k-points) on 4 vCPUs (AMD EPYC), summing to 13 s.", "BoltzTraP2, band interpolation and Boltzmann transport (24 atoms, 10 bands, 3,634 irreducible k-points): 31 s on 32 vCPUs (AMD EPYC).", "Together these used 3.4 vCPU-hours."]}}